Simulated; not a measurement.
{"formula": "Ru5GaAl6", "space_group": "Immm", "property": "orbital make-up of the electronic states", "method": {"name": "r²SCAN, with Löwdin's projections of the states", "program": "our DFT code", "known_error": "In our tests on 61 crystals, our DFT code and VASP agreed within 0.05 eV on a centre and 1 point on a share nine times in ten, but another choice of orbitals often changes a share by 10 to 60% of itself, and typically moves a centre by 0.1 eV, or by 0.3 for an early metal's d and 0.7 for a metal's p."}, "notes": ["Our DFT code projects the states on free atoms' orbitals, made orthogonal by Löwdin's method, and our own script averages over energy, so counts and shares are approximate.", "A shell's centre is the mean energy of the middle 80% of its filled states, over all its element's atoms, and its marks are the means around their 10% and 90% points. Its count includes its share of the bonds, so a formally empty shell has one too.", "Energies are from the Fermi level, and states are counted down to −12 eV, or −17 for Ga 4s, Ga 4p and Al 3p. A shell may have gaps between its marks, so its centre is a mean and needn't be a level. Weight in a distant band can pull a mark far out, and the centre too.", "Densities of states are of both spins, and are converged to about 5%, except beside narrow peaks and in dips. Those at the Fermi level are averaged over about 0.1 eV, so beside a steep edge they take in its tail.", "The rest of the states lies in shells that aren't named, such as most elements' outer s, or in no orbital, as between the atoms. Most metals' empty p shells aren't projected on, so their neighbours' counts and shares take in part of that weight."], "values": {"filled_shells": {"Ru 4d": {"electrons_per_atom": 7.7, "centre_eV": -2.52, "lower_mark_eV": -5.2, "upper_mark_eV": -1.0}, "Ga 4s": {"electrons_per_atom": 1.0, "centre_eV": -7.48, "lower_mark_eV": -10.5, "upper_mark_eV": -2.0}, "Ga 4p": {"electrons_per_atom": 2.2, "centre_eV": -4.72, "lower_mark_eV": -8.1, "upper_mark_eV": -1.1}, "Al 3p": {"electrons_per_atom": 2.0, "centre_eV": -4.3, "lower_mark_eV": -8.2, "upper_mark_eV": -1.4}}, "states_at_the_fermi_level_per_eV_per_atom": 0.15, "mean_states_per_eV_per_atom_in_ranges_from_the_fermi_level": {"−1.5 to 0 eV": 0.73, "−0.3 to 0 eV": 0.18, "0 to 0.3 eV": 0.16, "0 to 1.5 eV": 0.31}, "shares_at_the_fermi_level_percent": {"Ru 4d": 59, "Al 3p": 21, "Ga 4p": 10, "Ga 4s": 1, "the rest": 9}, "states_at_the_fermi_level_per_eV_per_atom_of_its_element": {"Ru 4d": 0.21, "Ga 4s": 0.017, "Ga 4p": 0.17, "Al 3p": 0.063}}, "structure": {"cell": {"a": 4.217, "b": 6.19, "c": 12.399}, "sites": [["Ru", "2a", 0, 0, 0], ["Ru", "4i", 0, 0, 0.3536], ["Ru", "4j", 0.5, 0, 0.1716], ["Ga", "2d", 0.5, 0, 0.5], ["Al", "4h", 0, 0.2844, 0.5], ["Al", "8l", 0, 0.2323, 0.1748]], "relaxed_in": "r²SCAN", "starting_structure": "a calculated one from the Alexandria database"}, "ground_state": {"method": "r²SCAN", "program": "our DFT code", "energy_above_hull_meV_per_atom": 8, "magnetic_order": "none"}, "notes_on_the_results": {"notes": ["Within 1.5 eV of the Fermi level the density of states, per eV and atom and averaged over about 0.1 eV, is highest (1.39) at the lower end of that range. Within 1.5 eV of the Fermi level it is lowest (0.15) at +0.05 eV."]}, "run_times": {"this_property": ["Our DFT code, r²SCAN single point with density of states (12 atoms, 9×9×9 k-mesh, 17×17×17 k-mesh for the density of states): 42 s on 16 vCPUs (AMD EPYC)."]}}